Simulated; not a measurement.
{"formula": "LaAs2", "space_group": "P2_1/c", "property": "point defect", "of": {"defect": "Te on As's site", "site": ["As", "4e", 0.4649, 0.15, 0.6704]}, "method": {"name": "HSE06 supercell at one k-point, with the atoms held where r²SCAN+rVV10 left them after a search in PBEsol, and corrected for its size", "program": "VASP 6.6.1, with our DFT code for the band gap and the permittivities, and pydefect 0.10.1 for the correction"}, "notes": ["Charges from +1 to −1 were calculated, in a supercell of 48 atoms whose images lie 11.0 Å apart. There, at one mean-value k-point, away from Γ, VASP relaxed eleven defect structures with PBEsol, and then, with r²SCAN+rVV10, the best at each charge that the defect held. A relaxation stops, often at its first step in the second functional, once it is predicted to gain under 4 meV more in the first or 8 meV in the second, and that gain is counted. One that runs out of steps may have up to 50 meV left. The size correction (after Kumagai and Oba) uses a static permittivity of 19 to 27 by axis. Of two sites it is on the one that is lowest at a charge of +1, by 0.29 eV in PBEsol. Its other charges were started only there, and on another site its levels may differ.", "Only the nearest neighbours are listed, so longer bonds may be left out.", "A shallow level's depth isn't the hybrid's own, since the model takes its mass and permittivity from the study in r²SCAN."], "caution": "Some of these results are doubtful; see the notes after them.", "structure": {"cell": {"a": 4.24, "b": 6.935, "c": 10.683, "beta": 106.6}, "sites": [["La", "4e", 0.0877, 0.1847, 0.361], ["As", "4e", 0.284, 0.6228, 0.4506], ["As", "4e", 0.4649, 0.15, 0.6704]], "relaxed_in": "r²SCAN+rVV10", "starting_structure": "a calculated one from the Materials Project"}, "values": {"host_band_gap_eV": 0.4, "stable_charges": [1, 0], "transition_levels": [{"charges": "+1/0", "above_valence_band_eV": 0.39, "below_conduction_band_eV": 0.01, "kind": "shallow donor"}]}, "ground_state": {"method": "r²SCAN+rVV10", "program": "our DFT code", "energy_above_hull_meV_per_atom": 0, "magnetic_order": "none"}, "notes_on_the_results": {"notes": ["VASP then ran HSE06 on three of the defect's structures and on the perfect cell, with the atoms held. Those are the states that were stable in r²SCAN or might become so, and the hybrid hasn't tested any other charge. The valence-band top is the perfect cell's highest level, moved by r²SCAN's step from its k-point to the true top, and the gap of 0.4 eV is HSE06's by our DFT code.", "As the Fermi level rises through the gap, the defect's charge goes from +1 to 0. (+1/0) is shallow: no deeper state of its electron was found, and a hydrogen-like model with a calculated band mass of 0.5 free-electron masses binds it by roughly 0.013 eV. No negative state was found to be stable in the gap (though the crossing (+1/−1) lies only 0.01 eV inside the conduction band).", "Counting from the valence-band top, the study from r²SCAN+rVV10's energies, in the same gap, has (+1/0) at 0.26 eV; (0/−1) at 0.26 eV.", "At a charge of +1, it has 1 As at 2.68 Å and 3 La at 3.18 to 3.24 Å, where As had 1 As at 2.46 Å and 3 La at 3.06 to 3.14 Å.", "Much of the conduction-band bottom lies on La, whose 4f levels r²SCAN+rVV10 misplaces, so the defect's levels are less sure than usual.", "The remaining notes are on the crystal's structure and ground state.", "In r²SCAN+rVV10, a gap as narrow as this crystal's is often half the real one, or less."], "on_the_method": {"known_error": "Twenty donors' levels were 0.13 eV from measured ones on average, but the eight deeper than 0.1 eV were 0.3 off and the worst 1.2."}}, "run_times": {"this_property": ["Our DFT code, r²SCAN single point, 2 runs (12 atoms): 11 s (36 k-points) and 24 s (126 k-points) on 4 vCPUs (AMD EPYC).", "Our DFT code, r²SCAN single point with band energies, 2 runs (12 atoms, 72 k-points): 12 s (bands at 47 k-points) and 20 s (bands at 157 k-points) on 16 vCPUs (AMD EPYC).", "Our DFT code, r²SCAN single point with band energies (12 atoms, 72 k-points, bands at 10 k-points): 15 s on 4 vCPUs (AMD EPYC).", "Our DFT code, HSE06 single point with band energies (12 atoms, 48 k-points, bands at 7 k-points): 5.4 min on 16 vCPUs (Intel Xeon).", "Our DFT code, r²SCAN single point with band energies (12 atoms, 72 k-points, bands at 4 k-points): 26 s on 4 vCPUs (Intel Xeon).", "Our DFT code, r²SCAN DFPT Γ-point phonons, permittivity and Born charges with their ground state (12 atoms, 72 k-points, further k-points of its own for the field's response): 2.4 min on 16 vCPUs (Intel Xeon).", "pydefect, finite-size charge corrections, 12 runs: 2 s each on 4 vCPUs (AMD EPYC), summing to 24 s.", "Its runs, timed or not, include those on the perfect crystal, and the semilocal search for the defect's structures."]}}